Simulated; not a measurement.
{"formula": "Cs2ThCl6", "space_group": "P-3m1", "property": "electric field gradients and quadrupole couplings", "method": {"name": "r²SCAN+rVV10", "program": "dft", "known_error": "In our tests on 74 crystals, 83 quadrupole couplings of various elements lay typically 10% from the measured ones, and within 25% four times in five, though small ones can be far off."}, "notes": ["The gradients are for atoms at rest. Vzz is the tensor's principal value of largest size. A coupling is the size of eQVzz/h, for the isotope's tabulated quadrupole moment Q (Stone, IAEA, INDC(NDS)-0833, 2021).", "Spin–orbit coupling is left out, which can move the gradients at and beside Th. In our tests it moved some heavy elements' by next to nothing, and Bi's in Bi₂Se₃ by over half.", "We haven't compared a gradient at Th with measurement, so the known error doesn't cover it.", "The remaining notes are on the crystal's structure and ground state.", "A real form can lie above another if it is made at high pressure or temperature. DFT can also misrank two forms, as r²SCAN puts rutile above anatase, and hcp Co above bcc.", "The gap of a halide in r²SCAN+rVV10 is typically 25 to 35% too narrow, by our tests."], "caution": "The crystal's structure or ground state is in some doubt; see the notes after the results.", "values": {"sites": {"Cs": {"Vzz_1e21_V_per_m2": -2.06, "asymmetry": 0.0, "isotope": "133Cs", "quadrupole_coupling_size_MHz": 0.17, "highest_NQR_line_MHz": 0.037}, "Th": {"Vzz_1e21_V_per_m2": 10.2, "asymmetry": 0.0, "isotope": "229Th", "quadrupole_coupling_size_MHz": 769, "highest_NQR_line_MHz": 231}, "Cl": {"Vzz_1e21_V_per_m2": 2.24, "asymmetry": 0.64, "Vzz_axis": "towards a neighbouring Th", "isotope": "35Cl", "quadrupole_coupling_size_MHz": 4.42, "highest_NQR_line_MHz": 2.35}}}, "structure": {"cell": {"a": 7.541, "c": 5.972}, "sites": [["Cs", "2d", "1/3", "2/3", 0.2624], ["Th", "1a", 0, 0, 0], ["Cl", "6i", 0.1718, 0.8282, 0.754]], "relaxed_in": "r²SCAN+rVV10", "starting_structure": "a measured one from the Crystallography Open Database"}, "ground_state": {"method": "r²SCAN+rVV10", "program": "dft", "energy_above_hull_meV_per_atom": 14, "magnetic_order": "none"}, "notes_on_the_results": {"notes": ["By Löwdin's projections, Cl's p orbital along the axis of Vzz holds 1.74 electrons, and the two across it 1.82 each on average. These counts move charge from anions to cations, so they compare only between sites with like neighbours, and to about 0.03 electron. In our tests an imbalance of under 0.2 electron followed the gradient poorly.", "The remaining notes are on the crystal's structure and ground state.", "The crystal lies 14 meV per atom above another structure of this formula, one from our own calculations in space group C2/c."]}, "run_times": {"this_property": ["r²SCAN+rVV10 single point with electric field gradients (9 atoms, 175 k-points): 13 s on 4 vCPUs (AMD EPYC).", "r²SCAN+rVV10 single point (9 atoms, 175 k-points): 18 s on 4 vCPUs (AMD EPYC).", "Together these used 2.1 vCPU-minutes."]}}